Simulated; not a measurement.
{"title": "B in place of In, by its depth in InN(0001)-2×2 with In adatoms", "sort": "surface segregation", "process": "epitaxy on InN from the vapour, or its doping, pretreatment or contamination", "equation": "B (deep) + In (shallow) → B (shallow) + In (deep)", "surface": "InN(0001)-2×2 with In adatoms: the face that ends in In, with one adatom over a second-layer atom (the T4 site) and one rest atom in each 2×2 unit. It is clean.", "series": [{"series": "surface segregation, as the crystal changes (dopant: B; its sublattice: cation sites; face: (0001)-2×2 with metal adatoms; cover: none)", "what_changes": "the crystal", "here": "InN"}, {"series": "surface segregation, as the dopant changes (its sublattice: cation sites; crystal: InN; face: (0001)-2×2 with metal adatoms; cover: none)", "what_changes": "the dopant", "here": "B"}, {"series": "surface segregation, as the face changes (dopant: B; its sublattice: cation sites; crystal: InN; cover: none)", "what_changes": "the face", "here": "(0001)-2×2 with metal adatoms"}], "method": {"slab": "The slab has 10 atomic layers, and was built at the bulk's r²SCAN+rVV10 lattice constants. Its lowest two layers are held, as is the underside's ending of H on three dangling bonds in four and BF₃ on the fourth. The top's reconstruction and cover were chosen, and weren't tested against others. The dopant was relaxed from the lattice's sites. No other form, such as an interstitial, was searched for. For this record DFT relaxed all but the 45 held atoms of the slab's 144 (In₆₂B₄N₆₀H₉F₉), in a periodic cell of 12.25 by 12.25 Å at 120° (1.30 nm²) that is 30 Å high.", "dft": "Plane-wave PAW DFT in our DFT code, with a cutoff of 570 eV (around which the plane waves fade out), a 2×2 mesh of k-points shifted from Γ by 0.5 and 0.5 of a step, Gaussian smearing of 0.02 eV and a dipole correction. Structures were converged on r²SCAN+rVV10's own forces, to 0.03 eV/Å unless a doubt says otherwise, by our optimiser, in which a learned potential only chooses the next point. Each energy is then a single point with a search for lower electronic states, magnetic ones included. The values in HSE06-D3(BJ), rev-vdW-DF2 and RPBE are such single points on r²SCAN+rVV10's structures, and not those methods' own minima or saddles. RPBE has no dispersion term, so can put a state that dispersion binds, as it does a large adsorbed molecule, far too high.", "search": "Each slab was relaxed by DFT from the built lattice, with no search for rebuilt forms, so a lower form may exist."}, "known_errors": ["This sort of step missed our check against measurements. Against 6 measured segregation enthalpies on Si(001) and Ge(001), r²SCAN+rVV10 was off by 0.29 eV on average (53% of their mean size), and too low in 4. On the same structures the error was 0.30 eV (53%) in HSE06-D3(BJ), 0.26 eV (47%) in rev-vdW-DF2, 0.28 eV (51%) in RPBE. Of 9 differences over 0.3 eV between those cases, r²SCAN+rVV10 had the right sign in 8, and was off by 0.39 eV (72%) on average. The references are all one laboratory's, from growth that may not have reached equilibrium, and no compound was checked.", "On our structures, mostly of non-metals, VASP's single points repeated 133 of r²SCAN+rVV10's barriers to 0.008 eV on average (1% of their mean size), and 159 reaction energies to 0.012 eV (1%). A finer k-mesh moved such values by under 0.01 eV on average (under 1%), and by 0.17 eV at most.", "Segregation energies can depend more on the k-mesh than that average, where the dopant gives a carrier. A dopant can also give its carrier to the surface's own states, and its energy then needn't have levelled off by the deep reference's layer.", "Energies are electronic ones, extrapolated to no smearing, with no zero-point, thermal or entropy terms and no spin–orbit coupling. They hold for this slab and coverage, and the slab's size wasn't varied for this case."], "doubts": ["Some of these results are doubtful; see the notes after them."], "values": [{"quantity": "segregation energy to an adatom's place", "definition": "The neutral slab's energy with the B atom there, less that with it in the fifth atomic layer, so it's negative where the shallower site is favoured. There is one B atom to 130 Å² of the face, so neither state is the dilute bulk's. Where a layer has several such sites, the lowest counts.", "eV": {"r²SCAN+rVV10": 0.32, "HSE06-D3(BJ)": 0.26, "rev-vdW-DF2": 0.72, "RPBE": 0.71}, "agreement": "The slab's 3 methods with dispersion agree on the sign, and span 0.46 eV, or 144% of r²SCAN+rVV10's value. RPBE, without dispersion, has the same sign as r²SCAN+rVV10."}, {"quantity": "segregation energy to the top atomic layer (a site that bears an adatom)", "definition": "As for the value before, at this site.", "eV": {"r²SCAN+rVV10": -1.47, "HSE06-D3(BJ)": -1.62, "rev-vdW-DF2": -1.49, "RPBE": -1.73}, "agreement": "The slab's 3 methods with dispersion agree on the sign, and span 0.15 eV, or 10% of r²SCAN+rVV10's value. RPBE, without dispersion, has the same sign as r²SCAN+rVV10."}, {"quantity": "segregation energy to the top atomic layer (a threefold site)", "definition": "As for the value before, at this site.", "eV": {"r²SCAN+rVV10": -1.4, "HSE06-D3(BJ)": -1.33, "rev-vdW-DF2": -1.51, "RPBE": -1.72}, "agreement": "The slab's 3 methods with dispersion agree on the sign, and span 0.18 eV, or 13% of r²SCAN+rVV10's value. RPBE, without dispersion, has the same sign as r²SCAN+rVV10."}, {"quantity": "segregation energy to the third atomic layer", "definition": "As for the value before, at this site.", "eV": {"r²SCAN+rVV10": -0.24, "HSE06-D3(BJ)": -0.17, "rev-vdW-DF2": -0.36, "RPBE": -0.4}, "agreement": "The slab's 3 methods with dispersion agree on the sign, and span 0.19 eV, or 79% of r²SCAN+rVV10's value. RPBE, without dispersion, has the same sign as r²SCAN+rVV10."}], "notes": ["In HSE06-D3(BJ) the total moment of 5 of the states doesn't fit the number of electrons, since levels are partly filled over the k-points. A state with a gap may lie lower in that method.", "rev-vdW-DF2's values are less sure, since the program warned of the state “B in the third atomic layer” (unconfirmed state).", "RPBE's values are less sure, since the program warned of the state “B in the third atomic layer” (unconfirmed state)."], "states": {"about": "All of these are r²SCAN+rVV10's, unless a key names another method. An atom's number is its place in the cell, and a bonded neighbour is any atom within about 1.3 times the sum of the covalent radii, which at a saddle can be a mere contact. Atoms' moments are Hirshfeld's. A slab's gap and edges are those of the whole thin slab at its k-points, surface states and underside included, so they aren't the material's own. Those points omit Γ, so they can overstate even the slab's gap, and serve only to compare states. The dipole is the whole cell's, and is positive where its positive end is on top.", "each": [{"state": "B in an adatom's place", "formula": "In₆₂B₄N₆₀H₉F₉", "forms_relaxed_by_dft": 1, "bonded_neighbours_Å": {"B143": "N16 1.34, In4 2.28, In1 2.29, In6 2.41"}, "bader_charges_e": {"B143": 0.73}, "moments_muB": {"cell": 1.0, "In6": 0.38, "N16": 0.16}, "gap_eV": {"r²SCAN+rVV10": 0.0, "HSE06-D3(BJ)": 0.0}, "dipole_e_Å": 1.63, "positions_Å": "In1 3.91 -0.27 20.52; In4 7.46 1.79 20.50; In6 3.99 3.71 20.32; N16 5.05 1.89 19.26; B143 5.18 1.63 20.57"}, {"state": "B in the top atomic layer (a site that bears an adatom)", "formula": "In₆₂B₄N₆₀H₉F₉", "forms_relaxed_by_dft": 1, "bonded_neighbours_Å": {"B6": "N16 1.48, N17 1.55, N20 1.55"}, "bader_charges_e": {"B6": 2.21}, "moments_muB": {"cell": 1.0, "In143": 0.4, "In4": 0.12, "In1": 0.11}, "gap_eV": {"r²SCAN+rVV10": 0.0, "HSE06-D3(BJ)": 0.0}, "dipole_e_Å": 1.63, "positions_Å": "B6 4.09 3.54 19.46; N16 4.83 2.26 19.38; N17 2.54 3.58 19.40; N20 4.82 4.90 19.40"}, {"state": "B in the top atomic layer (a threefold site)", "formula": "In₆₂B₄N₆₀H₉F₉", "forms_relaxed_by_dft": 1, "bonded_neighbours_Å": {"B3": "N15 1.52, N13 1.52, N17 1.52"}, "bader_charges_e": {"B3": 2.23}, "moments_muB": {"cell": 1.0, "In143": 0.15, "In144": 0.14, "In142": 0.13}, "gap_eV": {"r²SCAN+rVV10": 0.0, "HSE06-D3(BJ)": 0.0}, "dipole_e_Å": 1.68, "positions_Å": "B3 1.02 1.77 19.45; N13 1.78 0.45 19.38; N15 -0.50 1.77 19.38; N17 1.78 3.09 19.37"}, {"state": "B in the third atomic layer", "formula": "In₆₂B₄N₆₀H₉F₉", "forms_relaxed_by_dft": 2, "bonded_neighbours_Å": {"B29": "N17 1.60, N42 1.66, N43 1.67, N39 1.72"}, "bader_charges_e": {"B29": 2.18}, "moments_muB": {"cell": 1.0, "In143": 0.17, "In144": 0.17}, "gap_eV": {"r²SCAN+rVV10": 0.0, "HSE06-D3(BJ)": 0.0}, "dipole_e_Å": 1.66, "positions_Å": "N17 2.07 3.59 18.75; B29 2.06 3.57 17.15; N39 1.24 2.14 16.66; N42 3.64 3.54 16.62; N43 1.25 4.92 16.62"}, {"state": "B in the fifth atomic layer", "formula": "In₆₂B₄N₆₀H₉F₉", "forms_relaxed_by_dft": 2, "bonded_neighbours_Å": {"B54": "N42 1.64, N64 1.68, N65 1.69, N68 1.69"}, "bader_charges_e": {"B54": 2.17}, "moments_muB": {"cell": 1.0, "In142": 0.31, "In11": 0.25, "In2": 0.11}, "gap_eV": {"r²SCAN+rVV10": 0.0, "HSE06-D3(BJ)": 0.0}, "dipole_e_Å": 1.64, "positions_Å": "N42 4.09 3.52 16.00; B54 4.09 3.53 14.36; N64 4.88 2.16 13.80; N65 2.49 3.53 13.81; N68 4.89 4.92 13.82"}]}, "notes_on_the_results": {"doubts": ["As DFT relaxed the state “B in an adatom's place”, N16–B143 formed.", "The slab is bonded otherwise in the state “B in an adatom's place” than in “B in the fifth atomic layer” (N16–B143 formed), so the energy between them includes that rebuilding.", "The slab is bonded otherwise in the state “B in the top atomic layer (a site that bears an adatom)” than in “B in the fifth atomic layer” (B6–In143 parted), so the energy between them includes that rebuilding.", "The program warned of the electronic state or energy of the state “B in the third atomic layer” (unconfirmed state)."]}, "run_times": ["r²SCAN+rVV10 relaxation in our DFT code, with the learned potential PET-MAD choosing the steps, 7 runs (144 atoms): 251 to 1,927 s each on 16 vCPUs (AMD EPYC, Intel Xeon).", "r²SCAN+rVV10 single point in our DFT code, with a search for lower electronic states, 7 runs (144 atoms): 1,373 to 3,007 s each on 16 vCPUs (AMD EPYC 9755, Intel Xeon, Intel Xeon 6975P-C).", "r²SCAN+rVV10 relaxation in our DFT code, with the learned potential PET-MAD choosing the steps, 7 runs (144 atoms): 257 to 1,229 s each on 32 vCPUs (AMD EPYC, Intel Xeon).", "r²SCAN+rVV10 single point in our DFT code, with a search for lower electronic states, 7 runs (144 atoms): 411 to 843 s each on 32 vCPUs (AMD EPYC).", "rev-vdW-DF2 single point in our DFT code, with a search for lower electronic states, 5 runs (144 atoms): 255 to 802 s each on 32 vCPUs (AMD EPYC, Intel Xeon).", "RPBE single point in our DFT code, with a search for lower electronic states, 5 runs (144 atoms): 231 to 583 s each on 32 vCPUs (AMD EPYC, Intel Xeon).", "HSE06-D3(BJ) single point in our DFT code, with a search for lower electronic states, 5 runs (144 atoms): 849 to 5,076 s each on 32 vCPUs (AMD EPYC, Intel Xeon)."]}